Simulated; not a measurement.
{"formula": "Bi2W2O9", "space_group": "Pbcn", "property": "point defect", "of": {"defect": "Sn on Bi's site"}, "method": {"name": "r²SCAN supercell at one k-point, searched from several starting structures in PBEsol, relaxed in VASP, given its energies by single points in our DFT code, corrected for its size, and set against HSE06's band edges", "program": "VASP 6.6.1 for the supercells' structures, with our DFT code for their energies, our DFT code for the band edges and the permittivity, and pydefect 0.10.1 for the correction", "known_error": "Twenty donors' levels were 0.15 eV from measured ones on average, but the seven deeper than 0.1 eV were 0.4 off and the worst 1.4; formation energies were 0.5 eV off for Schottky and Frenkel pairs, nearly all in halides, and a like calculation of neutral oxygen vacancies was 0.8 eV off. All those tests but the oxygen vacancies' had VASP's energies for the supercells, and not our DFT code's. The cells weren't relaxed again in our DFT code, which would usually change the energies only slightly. A capture's relaxation and emission peak are more sensitive to that."}, "notes": ["Charges from +1 to −1 were calculated, in a supercell of 208 atoms whose images lie 10.9 Å apart. There, at one mean-value k-point, away from Γ, VASP relaxed eight defect structures with PBEsol, and then, with r²SCAN, the best at each charge that the defect held. A relaxation stops, often at its first step in the second functional, once it is predicted to gain under 4 meV more in the first or 8 meV in the second, and that gain is counted. One that runs out of steps may have up to 50 meV left. The size correction (after Kumagai and Oba) uses a static permittivity of 31 to 56 by axis.", "Only the nearest neighbours are listed, so longer bonds may be left out. In such a compound of Bi and W, HSE06's gap may be too wide as well as too narrow, and the levels' depths err with it. The edges' error also passes into the formation energies of charged states, and of those with a shallow or localised carrier."], "values": {"host_band_gap_eV": 3.57, "stable_charges": [1, -1], "transition_levels": [{"charges": "+1/-1", "above_valence_band_eV": 2.33, "below_conduction_band_eV": 1.24}], "formation_energy_with_fermi_level_at_valence_band_top_eV": {"+1": -1.13, "0": 1.34, "-1": 3.52}, "formation_energy_with_fermi_level_in_mid_gap_eV": 0.65, "growth_for_these_energies": {"favours_the_defect": "most", "chemical_potentials_from_elements_at_0_K_eV": {"Sn": -0.7, "Bi": 0.0}, "in_equilibrium_with": ["elemental Bi", "solid SnO₂ from the Materials Project", "solid W₉O₂₆ (structure by analogy)"]}, "capture_of_a_carrier": {"charge_before": -1, "captures": "hole", "zero_phonon_line_eV": 2.17, "relaxation_energy_eV": 1.01, "mean_phonon_energy_meV": 53, "huang_rhys_factor": 18.9, "classical_barrier_to_nonradiative_capture_eV": 0.34, "emission_peak_if_radiative_eV": 1.17, "emission_width_at_300_K_eV": 0.62}}, "structure": {"cell": {"a": 23.837, "b": 5.437, "c": 5.458}, "sites": [["Bi", "8d", 0.1963, 0.2282, 0.134], ["W", "8d", 0.0764, 0.2543, 0.6666], ["O", "4c", 0, 0.6911, 0.25], ["O", "8d", 0.0655, 0.0423, 0.4256], ["O", "8d", 0.0879, 0.4695, 0.9937], ["O", "8d", 0.1514, 0.1809, 0.7269], ["O", "8d", 0.2498, 0.0121, 0.414]], "relaxed_in": "r²SCAN", "starting_structure": "a measured one from the Crystallography Open Database"}, "ground_state": {"method": "r²SCAN", "program": "our DFT code", "energy_above_hull_meV_per_atom": 0, "magnetic_order": "none"}, "notes_on_the_results": {"notes": ["Aligned by the mean electrostatic potential, HSE06's valence-band top lies 0.51 eV below r²SCAN's, and its conduction-band bottom 0.33 eV above r²SCAN's, whose gap is 2.73 eV with the supercell's settings. These values leave out spin–orbit coupling, which narrows the ground state's gap by 0.09 eV. Unless it is said below, a deep level stays put while those edges move, so its depth changes by that edge's shift.", "The formation energies and levels are from single points in our DFT code with r²SCAN, at the same k-point, on the structures that VASP relaxed: the perfect cell's and the defect's at charges of +1, 0 and −1. The elements' energies are our DFT code's too, as the chemical potentials are. The structures, the spins, the orbitals that decide which states count and the relaxation that follows a capture are VASP's. So are r²SCAN's own gap and band edges above, and the energy by which the perfect crystal traps a carrier, which therefore compares only roughly with the energies here.", "The level (+1/−1) takes more than one electron at once (negative U), and there the charge 0 lies 0.15 eV higher.", "At a charge of −1, it has 6 O at 2.23 to 2.65 Å, where Bi had 6 O at 2.18 to 2.52 Å. At a charge of +1, it has 6 O at 2.04 to 2.25 Å, where Bi had 6 O at 2.18 to 2.52 Å, and lies 0.3 Å off the site.", "At a charge of −1 the defect can capture a hole from the valence-band top, which frees 2.17 eV. The atoms then move, by 4.7 amu^½ Å in mass-weighted distance, and give 1.01 eV to phonons, so the emission peaks at 1.17 eV. Of that relaxation, 0.15 eV is the correction for the cell's size, mostly for the ions' polarisation beyond it. The motion and its forces are only those within the cell. By the forces that set off that motion, the phonons' mean energy is 53 meV, and so the Huang–Rhys factor is 19. That makes the band 0.55 eV wide at half its height in the cold, and 0.62 eV at 300 K. The two states' parabolas cross 0.34 eV up, which is the classical barrier to capture without light. Any error in HSE06's gap passes into these energies. This capture is at the level (0/−1), 2.17 eV above the valence-band top and 1.39 eV below the conduction-band bottom. That isn't among the levels above, since the state at a charge of 0 misses being stable by 0.15 eV where it comes nearest. In that state, with one unpaired electron and 47% of the atoms' spin on one Sn, it has 6 O at 2.09 to 2.44 Å, where Bi had 6 O at 2.18 to 2.52 Å. Stiff modes rule the phonons' mean energy, so the Huang–Rhys factor is a lower bound. The hole is taken from its band's edge, though by this method it first traps itself in this crystal, by 0.37 eV, which would lower the zero-phonon line by as much. In our tests in GaN, this method's emission peaks were 0.15 to 0.9 eV too low.", "O₂ is taken as no richer than at 1000 K and 1 bar, and all else is at 0 K. With the Fermi level less than 1.13 eV above the valence-band top, or less than 0.05 eV below the conduction-band bottom, its energy is below zero, so it would form until it had pushed the Fermi level back.", "The remaining notes are on the crystal's structure and ground state.", "Without spin–orbit coupling, a wide gap in r²SCAN of an oxide of Bi is typically within about 10% of the measured edge of absorption."]}, "run_times": {"this_property": ["Our DFT code, r²SCAN single point, 4 runs: from 34 s (52 atoms, 18 k-points) to 9.9 min (208 atoms, 1 k-point, charged cell) on 4 vCPUs, summing to 20 min.", "Our DFT code, r²SCAN single point (208 atoms, 1 k-point, spin-polarised): 77 s on 16 vCPUs (Intel Xeon).", "Our DFT code, HSE06 single point with band energies (52 atoms, 18 k-points, bands at 4 k-points): 5.3 min on 32 vCPUs (AMD EPYC).", "Our DFT code, r²SCAN single point with band energies (52 atoms, 30 k-points, bands at 4 k-points): 18 s on 16 vCPUs (AMD EPYC).", "Our DFT code, r²SCAN DFPT Γ-point phonons, permittivity and Born charges with their ground state (52 atoms, 24 k-points, further k-points of its own for the field's response): 6.8 min on 16 vCPUs (AMD EPYC).", "pydefect, finite-size charge corrections, 8 runs: 3 to 6 s each on 4 vCPUs, summing to 37 s.", "Its runs, timed or not, include those on the perfect crystal, and any on an element, but not those behind its hull of competing phases."]}}